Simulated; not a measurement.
{"material": "amorphous SiO₂/largely crystalline HfO₂ with an oxide layer of 50% Rb and 50% Tb", "family": "dipole layers between amorphous silica and largely crystalline hafnia", "design": {"dopant": "Rb", "codopant": "Tb", "share": 50}, "added_cations_1e14_per_cm2": {"Rb": 3.63, "Tb": 3.63}, "method": "Learned potentials made this structure. NEP89 quenched the two films, and PET-MAD relaxed them, and then, with every mass set to 25 u, melted the middle of the stack at 5000 K, held it at 3200 K for 4.5 ps, cooled it to 1400 K in 9 ps and then to 100 K, and relaxed it. r²SCAN in our DFT code at 500 eV (PAW, Γ point, dipole correction) then relaxed it for up to 12 steps, towards 0.12 eV/Å. Atoms tagged 0 stayed where the potentials put them, and those tagged 2 moved as one body. The undoped stacks' and crystalline oxides' values were calculated beforehand in our DFT code, with the same PAW files. A threshold shift is the vacuum step of a blank, which is the same stack with a layer of HfO₂, less this stack's. The learned potential is poor for open 4f shells, so it melted Y in place of Tb, and only the DFT relaxation tells the two apart. There Tb is trivalent, with its 4f electrons held in the core, so their levels are left out of the gap.", "check_against_measurements": "This method missed its check: for six elements, differences between mean shifts were 0.32 V off, where 0.25 was allowed and predicting no change gives 0.44. That supports a large change's direction, and not its size. The other quantities are unchecked. No measured shift was compared for Rb. No measured shift was compared for Tb.", "limits": "There is no silicon channel, gate metal or fixed charge, and the layer was put at the interface by hand. The potentials have no explicit long-range electrostatics. PET-MAD's energies favour large dipoles more than r²SCAN's do, so it probably exaggerates differences between layers. The slab's free faces can set its gap. The melt's height is fixed by an assumed volume for each oxide, which the added thickness mostly repeats.", "note": "This is one small glass. Its step scatters from glass to glass by 0.6 to 1.2 V, depending on the layer, so only the mean of many is a prediction. A state's shares are as our DFT code divides it among the atoms, and another division would give other shares.", "caution": "Some of these results are doubtful; see the notes after them.", "zero_of_the_shifts": "The blank only adds HfO₂ to HfO₂, which should shift nothing, yet its vacuum step lies 0.26 ± 0.05 V from that of the stack with no layer, for an unknown cause. So the zero of these shifts is unsure by about that much, and those from the blank were mostly more negative than the measured ones.", "threshold_shift_of_all_cells_V": {"mean": -1.155, "standard_error": 0.095, "cells": 125, "mean_from_the_stack_with_no_layer": -0.887}, "r2SCAN": {"vacuum_step_hafnia_less_silica_eV": -0.969, "slab_gap_eV": 3.974, "highest_filled_state_shares": {"O": 0.95, "Si": 0.01, "Hf": 0.0, "Rb": 0.01, "Tb": 0.03}, "lowest_empty_state_shares": {"O": 0.4, "Si": 0.0, "Hf": 0.6, "Rb": 0.0, "Tb": 0.0}, "threshold_shift_V": -0.007, "largest_force_left_eV_per_angstrom": 0.044, "dopants": {"Rb": {"effective_coordination_number": 5.98, "oxygen_bond_angstrom": 3.011, "share_of_its_oxygens_on_Si": 0.77, "share_of_its_oxygens_on_Hf": 0.23}, "Tb": {"effective_coordination_number": 4.83, "oxygen_bond_angstrom": 2.257, "share_of_its_oxygens_on_Si": 0.35, "share_of_its_oxygens_on_Hf": 0.7}}, "Si_O_Si_bridges": 43, "oxygens_on_one_Si": 10, "O_O_bonds": 0}, "structure_from_the_learned_potentials": {"cell_angstrom": [10.5, 10.5, 30.0], "elements": "O O O O O O Si O Si Si Si O O O O O Si Si Si O O O O O O Si Si Si O O O Si O O O O Si O O O O Si O O O O Si Si O O Si Si O O Si O O O O O Si Si Si Si O O O Si O O O Si O O Hf O O Hf O Hf O O O Hf O Hf O O O O Hf O Hf Hf Hf Hf O O O O O O Hf O O O Hf O Hf O O O O Hf O O Hf Hf O O O Hf O O Hf O Hf O O O Hf Hf O O O Hf Hf O O O O Hf O O O O Rb O Tb Rb O O O Rb O Rb Tb Tb O Tb", "tags": "1011100110110100010100100110001000010111100100001000111100111110010101012111221222212211122121112112112221111211222212122112211221112212211122211111111111111111", "positions_angstrom": [[8.076, 2.541, 10.263], [5.072, 6.774, 6.781], [5.43, 6.194, 10.362], [7.968, 4.399, 12.045], [1.402, 7.953, 12.241], [7.881, 7.636, 6.444], [1.552, 8.604, 6.786], [6.501, 8.397, 11.206], [3.802, 5.988, 10.123], [4.148, 9.952, 6.619], [8.602, 0.534, 13.651], [1.44, 5.959, 14.154], [2.979, 3.093, 6.688], [10.099, 0.604, 14.145], [3.766, 5.393, 8.51], [9.77, 1.144, 8.875], [4.413, 2.364, 6.919], [7.129, 9.847, 11.45], [8.202, 1.289, 9.279], [3.178, 5.021, 11.181], [1.189, 4.68, 8.27], [5.832, 3.13, 6.611], [3.226, 7.623, 10.333], [2.469, 7.542, 7.651], [9.342, 5.638, 5.722], [0.504, 7.08, 13.353], [4.86, 1.395, 11.9], [9.357, 4.074, 6.169], [6.7, 7.83, 8.635], [0.802, 9.751, 7.65], [0.88, 6.85, 10.02], [0.252, 5.694, 9.131], [4.373, 0.968, 6.071], [9.897, 6.681, 8.13], [2.63, 5.498, 6.188], [8.061, 6.522, 10.511], [3.447, 0.871, 9.073], [8.14, 1.918, 12.863], [1.08, 9.602, 10.12], [2.423, 4.268, 15.989], [9.848, 6.204, 12.532], [7.42, 2.819, 6.891], [1.883, 1.278, 8.889], [3.441, 6.784, 15.668], [0.444, 3.66, 6.081], [4.423, 2.023, 8.508], [1.805, 4.212, 6.813], [0.62, 0.262, 8.889], [5.868, 2.688, 11.635], [3.784, 10.035, 8.211], [9.432, 7.019, 6.59], [6.34, 7.835, 7.058], [5.878, 0.135, 12.116], [9.947, 4.802, 10.249], [6.652, 7.201, 10.125], [3.918, 2.046, 16.691], [8.34, 2.939, 5.483], [7.462, 1.465, 7.825], [3.578, 6.758, 18.743], [3.837, 0.928, 10.683], [2.082, 5.927, 15.711], [8.968, 5.505, 11.365], [3.522, 3.583, 16.97], [3.541, 6.37, 7.236], [8.438, 3.956, 7.567], [7.609, 10.485, 10.028], [2.795, 9.296, 5.913], [7.492, 2.873, 11.74], [5.598, 9.187, 6.493], [8.336, 9.861, 12.511], [0.24, 7.899, 6.047], [1.663, 8.099, 10.623], [7.689, 3.166, 22.499], [3.248, 3.38, 18.633], [2.437, 6.734, 20.393], [8.466, 4.804, 20.86], [7.688, 10.167, 22.499], [3.85, 1.412, 22.996], [4.787, 4.582, 17.073], [1.185, 6.661, 24.091], [7.732, 1.414, 24.456], [10.217, 6.663, 22.697], [10.216, 3.163, 22.699], [7.45, 3.003, 20.426], [2.48, 4.912, 24.467], [1.185, 3.161, 24.092], [2.586, 9.564, 15.858], [6.574, 2.956, 15.29], [8.813, 1.428, 20.838], [7.732, 4.914, 24.454], [6.44, 3.161, 24.086], [3.446, 8.506, 20.957], [9.102, 4.912, 22.983], [2.011, 3.165, 20.303], [4.812, 5.135, 19.01], [7.28, 9.932, 20.541], [0.039, 1.412, 24.512], [3.677, 10.281, 18.735], [1.051, 6.304, 16.893], [5.293, 1.411, 24.517], [8.412, 10.121, 18.889], [5.98, 9.052, 16.596], [1.186, 10.161, 24.092], [0.038, 4.913, 24.513], [2.439, 6.665, 22.51], [3.734, 4.987, 20.838], [7.97, 2.778, 16.715], [9.208, 1.195, 16.916], [4.749, 1.544, 18.888], [10.215, 10.161, 22.7], [0.657, 10.282, 18.529], [3.552, 1.542, 20.671], [4.963, 10.162, 22.704], [6.439, 6.66, 24.085], [2.48, 1.415, 24.468], [5.292, 8.41, 24.517], [7.658, 10.087, 16.88], [9.102, 1.412, 22.984], [1.203, 5.091, 20.131], [2.437, 3.166, 22.508], [7.69, 6.666, 22.498], [7.774, 6.696, 20.328], [9.055, 4.345, 16.516], [2.48, 8.414, 24.465], [3.852, 8.411, 22.994], [1.167, 8.252, 19.887], [9.925, 8.628, 18.887], [5.292, 4.911, 24.516], [7.732, 8.413, 24.453], [9.197, 6.744, 18.859], [2.307, 10.133, 20.222], [9.996, 1.404, 19.053], [0.038, 8.41, 24.513], [4.963, 3.162, 22.704], [6.566, 5.904, 19.016], [6.439, 10.16, 24.086], [9.103, 8.412, 22.983], [6.408, 8.248, 20.344], [6.391, 1.195, 17.439], [8.976, 8.489, 20.817], [4.964, 6.661, 22.702], [3.85, 4.911, 22.995], [2.437, 10.168, 22.509], [0.648, 2.979, 18.71], [6.213, 1.057, 20.222], [8.447, 2.936, 18.738], [4.661, 4.687, 13.573], [10.424, 8.099, 14.406], [0.478, 9.777, 15.67], [1.396, 3.179, 12.141], [5.703, 3.346, 19.532], [4.151, 1.622, 13.312], [7.525, 0.243, 14.885], [7.761, 6.592, 15.862], [9.287, 8.824, 16.905], [3.883, 8.587, 13.361], [10.354, 4.974, 18.147], [3.876, 8.462, 17.125], [1.035, 1.329, 20.541], [5.362, 1.284, 15.236]]}, "structure_after_r2SCAN": {"cell_angstrom": [10.5, 10.5, 30.0], "elements": "O O O O O O Si O Si Si Si O O O O O Si Si Si O O O O O O Si Si Si O O O Si O O O O Si O O O O Si O O O O Si Si O O Si Si O O Si O O O O O Si Si Si Si O O O Si O O O Si O O Hf O O Hf O Hf O O O Hf O Hf O O O O Hf O Hf Hf Hf Hf O O O O O O Hf O O O Hf O Hf O O O O Hf O O Hf Hf O O O Hf O O Hf O Hf O O O Hf Hf O O O Hf Hf O O O O Hf O O O O Rb O Tb Rb O O O Rb O Rb Tb Tb O Tb", "tags": "1011100110110100010100100110001000010111100100001000111100111110010101012111221222212211122121112112112221111211222212122112211221112212211122211111111111111111", "positions_angstrom": [[8.052, 2.62, 10.148], [5.072, 6.774, 6.781], [5.409, 6.211, 10.377], [7.903, 4.488, 11.974], [1.389, 8.045, 12.152], [7.881, 7.636, 6.444], [1.552, 8.604, 6.786], [6.41, 8.457, 11.202], [3.781, 5.999, 10.118], [4.148, 9.952, 6.619], [8.661, 0.641, 13.445], [1.312, 6.058, 13.964], [2.979, 3.093, 6.688], [10.177, 0.762, 13.876], [3.766, 5.393, 8.51], [9.77, 1.144, 8.875], [4.413, 2.364, 6.919], [7.071, 9.901, 11.439], [8.202, 1.289, 9.279], [3.138, 5.054, 11.177], [1.189, 4.68, 8.27], [5.832, 3.13, 6.611], [3.238, 7.647, 10.283], [2.469, 7.542, 7.651], [9.342, 5.638, 5.722], [0.446, 7.236, 13.229], [4.833, 1.467, 11.833], [9.357, 4.074, 6.169], [6.7, 7.83, 8.635], [0.802, 9.751, 7.65], [0.905, 6.855, 9.985], [0.252, 5.694, 9.131], [4.373, 0.968, 6.071], [9.897, 6.681, 8.13], [2.63, 5.498, 6.188], [8.027, 6.615, 10.478], [3.447, 0.871, 9.073], [8.205, 1.998, 12.654], [1.071, 9.612, 10.086], [2.324, 4.384, 15.617], [9.726, 6.384, 12.476], [7.42, 2.819, 6.891], [1.883, 1.278, 8.889], [3.283, 6.96, 15.458], [0.444, 3.66, 6.081], [4.423, 2.023, 8.508], [1.805, 4.212, 6.813], [0.62, 0.262, 8.889], [5.849, 2.734, 11.515], [3.784, 10.035, 8.211], [9.432, 7.019, 6.59], [6.34, 7.835, 7.058], [5.873, 0.229, 12.173], [9.916, 4.854, 10.253], [6.598, 7.247, 10.13], [3.801, 2.186, 16.403], [8.34, 2.939, 5.483], [7.462, 1.465, 7.825], [3.391, 6.96, 18.391], [3.872, 0.864, 10.647], [1.962, 6.049, 15.495], [8.922, 5.59, 11.319], [3.406, 3.725, 16.622], [3.541, 6.37, 7.236], [8.438, 3.956, 7.567], [7.522, 10.529, 10.01], [2.795, 9.296, 5.913], [7.465, 2.962, 11.616], [5.598, 9.187, 6.493], [8.358, 9.89, 12.399], [0.24, 7.899, 6.047], [1.675, 8.124, 10.552], [7.432, 3.416, 22.11], [3.079, 3.599, 18.268], [2.217, 6.942, 20.01], [8.272, 5.062, 20.466], [7.431, 10.417, 22.111], [3.593, 1.662, 22.608], [4.669, 4.726, 16.703], [0.927, 6.911, 23.703], [7.475, 1.664, 24.068], [9.959, 6.913, 22.309], [9.958, 3.413, 22.311], [7.274, 3.262, 20.035], [2.222, 5.162, 24.079], [0.928, 3.411, 23.703], [2.603, 9.82, 15.549], [6.4, 2.948, 14.892], [8.609, 1.689, 20.452], [7.475, 5.164, 24.066], [6.182, 3.411, 23.697], [3.23, 8.737, 20.567], [8.845, 5.162, 22.595], [1.807, 3.412, 19.927], [4.598, 5.336, 18.633], [7.102, 10.207, 20.15], [-0.219, 1.662, 24.123], [3.529, 10.502, 18.394], [0.895, 6.353, 16.658], [5.035, 1.661, 24.129], [8.313, 10.404, 18.556], [5.794, 9.452, 16.103], [0.928, 10.411, 23.703], [-0.219, 5.163, 24.125], [2.181, 6.915, 22.122], [3.498, 5.2, 20.45], [7.767, 2.975, 16.316], [9.076, 1.432, 16.575], [4.574, 1.774, 18.566], [9.958, 10.411, 22.312], [0.519, 10.502, 18.123], [3.338, 1.777, 20.303], [4.706, 10.412, 22.316], [6.182, 6.911, 23.696], [2.222, 1.665, 24.08], [5.034, 8.661, 24.128], [7.569, 10.311, 16.583], [8.845, 1.662, 22.596], [0.968, 5.311, 19.781], [2.18, 3.416, 22.12], [7.432, 6.916, 22.11], [7.54, 6.951, 19.94], [8.806, 4.565, 16.067], [2.223, 8.664, 24.077], [3.594, 8.661, 22.606], [0.973, 8.478, 19.522], [9.743, 8.846, 18.576], [5.035, 5.162, 24.128], [7.474, 8.663, 24.065], [8.966, 7.002, 18.506], [2.126, 10.368, 19.844], [9.836, 1.64, 18.682], [-0.22, 8.66, 24.125], [4.706, 3.412, 22.316], [6.34, 6.113, 18.671], [6.182, 10.41, 23.698], [8.846, 8.662, 22.595], [6.227, 8.554, 19.792], [6.284, 1.407, 17.166], [8.753, 8.734, 20.457], [4.706, 6.911, 22.314], [3.593, 5.161, 22.607], [2.18, 10.418, 22.121], [0.499, 3.197, 18.313], [6.022, 1.314, 19.896], [8.313, 3.23, 18.352], [4.786, 4.798, 13.484], [10.41, 8.285, 14.278], [0.474, 10.039, 15.51], [1.403, 3.317, 12.643], [5.511, 3.578, 19.196], [4.019, 1.754, 13.161], [7.568, 0.39, 14.636], [8.053, 6.945, 15.064], [9.147, 9.027, 16.605], [3.865, 8.634, 13.19], [10.009, 5.131, 17.845], [3.824, 8.682, 16.851], [0.827, 1.557, 20.165], [5.192, 1.187, 15.02]]}, "notes_on_the_results": {"known_limit": "Where our DFT code holds a lanthanide's 4f shell in the core, it uses pslibrary's PAW files with an added f projector. That projector was set by agreement with VASP, so a repeat in VASP isn't wholly independent. "}, "run_times": ["melt and quench of 2 cells with the learned potential PET-MAD, 64 runs (160 atoms): 2,003 to 4,885 s each on 4 vCPUs (AMD EPYC, Intel Xeon).", "r²SCAN relaxation in our DFT code, 125 runs (160 atoms): 117 to 984 s each on 16 vCPUs (AMD EPYC, Intel Xeon).", "HSE06 single point in our DFT code, 4 runs (160 atoms): 508 to 634 s each on 16 vCPUs (AMD EPYC)."]}